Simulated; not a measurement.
{"formula": "La5Ga2Si", "space_group": "I4/mcm", "property": "orbital make-up of the electronic states", "method": {"name": "r²SCAN, with Löwdin's projections of the states", "program": "our DFT code", "known_error": "In our tests on 61 crystals, our DFT code and VASP agreed within 0.05 eV on a centre and 1 point on a share nine times in ten, but another choice of orbitals often changes a share by 10 to 60% of itself, and typically moves a centre by 0.1 eV, or by 0.3 for an early metal's d and 0.7 for a metal's p."}, "notes": ["Our DFT code projects the states on free atoms' orbitals, made orthogonal by Löwdin's method, and our own script averages over energy, so counts and shares are approximate.", "The remaining notes are on the crystal's structure and ground state.", "r²SCAN can give a metal moments that are too large, or that the real one lacks, and can choose the wrong order."], "values": {"filled_shells": null, "shares_at_the_fermi_level_percent": null}, "structure": {"cell": {"a": 8.288, "c": 13.63}, "sites": [["La", "4c", 0, 0, 0], ["La", "16l", 0.1742, 0.6742, 0.1506], ["Ga", "8h", 0.3821, 0.8821, 0], ["Si", "4a", 0, 0, 0.25]], "relaxed_in": "r²SCAN", "starting_structure": "a calculated one from the Alexandria database"}, "ground_state": {"method": "r²SCAN", "program": "our DFT code", "energy_above_hull_meV_per_atom": 17, "magnetic_order": "ferromagnetic"}, "notes_on_the_results": {"notes": ["A run for this analysis departs from the ground state's: a moment differs by 0.40 μB. So one of the two isn't converged, or they are in different states. For that reason its figures, which follow, don't count as the crystal's values. Filled states per atom, of the shells that this analysis covers, with their centre, and in brackets their mean energies around the 10% and the 90% mark: La 5d, 2.1 electrons at −1.37 eV (−4.95 to −0.18); La 4f, 0.1 electrons at −0.89 eV (−3.10 to −0.12); Ga 4s, 1.1 electrons at −5.77 eV (−6.61 to −4.22); Ga 4p, 2.1 electrons at −1.26 eV (−3.62 to −0.34); Si 3p, 3.0 electrons at −1.72 eV (−2.46 to −0.78). Energies are from the Fermi level, and states are counted down to −12 eV, or −17 for La 5d, Ga 4s, Ga 4p and Si 3p. A shell may have gaps between its marks, and a little weight in a distant band can pull either one far out. The d shell of La is wide enough to take in part of its neighbours' states, so its count can be too high. The f shell of La is empty in the free atom, so what is counted in it is mixed in from other states, and depends much on the projection.", "A run for this analysis departs from the ground state's: a moment differs by 0.40 μB. So one of the two isn't converged, or they are in different states. For that reason its figures, which follow, don't count as the crystal's values. States at the Fermi level, per eV and per atom of each element: La 5d 0.926, La 4f 0.088, Ga 4s 0.028, Ga 4p 0.395 and Si 3p 0.166. So the states there are 71% La 5d, 7% La 4f, 1% Ga 4s, 12% Ga 4p, 3% Si 3p and 7% in other orbitals. The d shell of La is wide enough to take in part of its neighbours' states, so its share can be too high. The f shell of La is empty in the free atom, so its share depends much on the projection. All the states, of both spins, per eV and atom: 0.818 at the Fermi level. Below it they average 1.086 over 0.3 eV and 0.940 over 1.5 eV, and above it 0.968 and 1.093. Within 1.5 eV of the Fermi level, and averaged over about 0.1 eV, that density is highest (1.75) at the upper end of that range. It is lowest (0.71) at −1.35 eV."]}, "run_times": {"this_property": ["Our DFT code, r²SCAN single point with density of states, 4 runs (16 atoms, 10×10×10 k-mesh for the density of states, spin-polarised): from 1.8 min (5×5×5 k-mesh) to 5.4 min (8×8×8 k-mesh) on 16 vCPUs (AMD EPYC), summing to 14 min."]}}